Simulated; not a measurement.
{"formula": "SrFeP2O7", "space_group": "P2_1/c", "property": "lattice thermal conductivity", "of": {"temperature_K": 600}, "method": {"name": "the phonons' Boltzmann equation with three-phonon, four-phonon and isotope scattering but none by spins, and wave-like tunnelling between branches, on forces from r²SCAN+U", "program": "The DFT code, phono3py 4.13 and FourPhonon 1.3, with our own scripts for the force constants", "known_error": "In our test of r²SCAN near 300 K on 7 crystals with such strongly damped phonons, it was typically a factor of 1.4 from the measured value, and mostly too low. None of those was a metal or a magnet, or held hydrogen."}, "notes": ["The conductivity is a mean over directions, for the perfect lattice as it is at 0 K, whether or not that survives to this temperature.", "The force constants were fitted to the forces in 70 randomly displaced supercells, with Born charges found by perturbation theory with PBEsol+U, on the crystal as relaxed in that, with a U of 3.5 eV on Fe.", "The forces are those of the antiferromagnetic state that was calculated, at 0 K. Heat that the spins carry is left out, and so is their scattering of phonons. That scattering would lower the lattice's part, above all where the spins are disordered. In our test at 300 K, MnF₂, MnO and MnTe, and NiO and Fe₂O₃ with a U, came out at 0.7 to 1.4 times their measured conductivities, but Cr₂O₃ at 3.4 times.", "The strongest bonds set the cubic forces' share, which says little of a loosely held atom.", "The carriers' medians are weighted by the heat that each mode carries, and that of the free path needn't be the product of the other two. These medians follow whichever modes still carry the heat, so more scattering can raise them.", "Branches are counted from the lowest at each wavevector.", "The phonons' mesh has 105 wavevectors, and a listed mode's share of the heat is that of all its equivalent wavevectors together. The modes nearest Γ also stand for the longer waves that the mesh misses, so their shares, and those of the lowest frequencies, depend on the mesh.", "Tunnelling between branches is in the conductivity, and is left out of the shares of the heat and of the medians.", "The heat capacity and the diffusivity too are the vibrations' alone.", "Wavevectors q are in the reciprocal axes of the conventional cell.", "The remaining notes are on the crystal's structure and ground state.", "In our tests on oxides, the gap in r²SCAN with a U missed measured ones by 0.5 eV on average, and was about as often too wide as too narrow.", "r²SCAN+U can choose the wrong magnetic order, or give one to a crystal that really has none."], "caution": "Some of these results are doubtful; see the notes after them.", "structure": {"cell": {"a": 5.378, "b": 8.264, "c": 13.79, "beta": 112.6}, "sites": [["Sr", "4e", 0.0644, 0.161, 0.2782], ["Fe", "4e", 0.4262, 0.1498, 0.6055], ["P", "4e", 0.2056, 0.6995, 0.0188], ["P", "4e", 0.4129, 0.5366, 0.6644], ["O", "4e", 0.0615, 0.1687, 0.4703], ["O", "4e", 0.1985, 0.6839, 0.9078], ["O", "4e", 0.2819, 0.6197, 0.7318], ["O", "4e", 0.2857, 0.0602, 0.7943], ["O", "4e", 0.2865, 0.6144, 0.5489], ["O", "4e", 0.3266, 0.1397, 0.151], ["O", "4e", 0.4322, 0.5976, 0.0977]], "relaxed_in": "r²SCAN+U (U = 2.5 eV on Fe)", "starting_structure": "a measured one from the Crystallography Open Database"}, "values": {"conductivity_W_per_m_K": 1.4, "conductivity_by_axis_W_per_m_K": {"a": 1.5, "b": 1.5, "c": 1.2}, "isotopically_pure_conductivity_W_per_m_K": 1.4, "conductivity_in_100_nm_grains_W_per_m_K": 1.3, "conductivity_by_axis_within_one_100_nm_grain_W_per_m_K": {"a": 1.4, "b": 1.4, "c": 1.1}, "frequency_below_which_heat_is_carried_in_100_nm_grains_cm-1": {"50%": 58, "90%": 191}, "percent_of_heat_by_the_lowest_three_branches_in_100_nm_grains": 58, "lattice_thermal_diffusivity_mm2_per_s": 0.5, "isochoric_heat_capacity_MJ_per_m3_K": 2.8, "heat_carriers": {"median_free_path_nm": 9.1, "median_speed_km_per_s": 2.8, "median_lifetime_ps": 3.0, "percent_of_heat_capacity_that_carries_half_the_heat": 0.48}, "frequency_below_which_heat_is_carried_cm-1": {"50%": 54, "90%": 169}, "percent_of_heat_by_frequency_cm-1": {"0 to 50": 43, "50 to 100": 37, "100 to 150": 8, "150 to 200": 4, "200 to 250": 2, "250 to 300": 1, "300 to 350": 1, "over 350": 5}, "percent_of_heat_by_branch": {"1": 23, "2": 25, "3": 14, "4": 7, "5": 7, "6": 2, "7 to 132": 22}, "modes_that_carry_the_most_heat": [{"branch": 3, "at": "q = (1/7, 0, −1/3)", "equivalent_wavevectors": 2, "frequency_cm-1": 54, "speed_km_per_s": 4.8, "lifetime_ps": 4.5, "percent_of_heat": 3.5}, {"branch": 1, "at": "q = (0, 0, 1/3)", "equivalent_wavevectors": 2, "frequency_cm-1": 25, "speed_km_per_s": 2.9, "lifetime_ps": 12, "percent_of_heat": 3.3}, {"branch": 3, "at": "q = (0, 1/5, 0)", "equivalent_wavevectors": 2, "frequency_cm-1": 46, "speed_km_per_s": 4.4, "lifetime_ps": 6.0, "percent_of_heat": 3.2}, {"branch": 2, "at": "q = (0, 1/5, 0)", "equivalent_wavevectors": 2, "frequency_cm-1": 28, "speed_km_per_s": 3.5, "lifetime_ps": 8.8, "percent_of_heat": 3.0}, {"branch": 2, "at": "q = (0, 0, 1/3)", "equivalent_wavevectors": 2, "frequency_cm-1": 29, "speed_km_per_s": 3.3, "lifetime_ps": 8.3, "percent_of_heat": 2.9}, {"branch": 5, "at": "q = (1/7, 1/5, 0)", "equivalent_wavevectors": 4, "frequency_cm-1": 75, "speed_km_per_s": 4.8, "lifetime_ps": 2.5, "percent_of_heat": 2.9}, {"branch": 3, "at": "q = (0, 0, 1/3)", "equivalent_wavevectors": 2, "frequency_cm-1": 45, "speed_km_per_s": 4.9, "lifetime_ps": 3.7, "percent_of_heat": 2.8}, {"branch": 2, "at": "q = (1/7, 0, −1/3)", "equivalent_wavevectors": 2, "frequency_cm-1": 34, "speed_km_per_s": 3.4, "lifetime_ps": 7.1, "percent_of_heat": 2.7}], "heat_capacity_weighted_anharmonic_linewidth_percent_of_frequency": 4.5, "cubic_forces_at_classical_thermal_displacements_percent_of_harmonic": 19, "four_phonon_percent_of_heat_carrying_phonons_scattering": 14, "tunnelling_percent_of_conductivity": 39}, "ground_state": {"method": "r²SCAN+U", "program": "dft", "energy_above_hull_meV_per_atom": 0, "magnetic_order": "antiferromagnetic"}, "notes_on_the_results": {"notes": ["The conductivity would be 12% higher without four-phonon scattering, and unchanged in the relaxation-time approximation.", "Our own correction for the longest sound waves, which phono3py's mesh samples poorly, gives 12% of the conductivity.", "The grains' walls are taken to scatter every phonon. The conductivity in grains includes 0.56 W/(m K) of tunnelling, which was calculated again with the walls' scattering added to the modes' widths. The values by axis within one grain include tunnelling.", "Tunnelling isn't calculated again for the mean values without four-phonon scattering and with one isotope of each element, but is held at 0.56 W/(m K).", "By the fitted force constants, the lowest optical mode at Γ is 57 cm⁻¹, moving the atoms mostly along b, with 56% of its kinetic energy on Sr, 22% on O, 12% on P and 11% on Fe; and the lowest mode of the waves that double the cell, at q = (0, 0, 1/2), is 37 cm⁻¹, moving the atoms mostly along b, with 34% of its kinetic energy on Sr, 32% on O, 18% on P and 16% on Fe. Under 40 cm⁻¹ the fit can be off by tens of cm⁻¹, and can hide a weak instability. A mode can be low because its atoms are heavy, so these shares needn't show which atom is held most loosely.", "At 600 K its phonons are strongly damped. Heat then also shifts their frequencies, which is left out, and can change the value by a third or more.", "A separate calculation of its harmonic spectrum, by frozen waves, found no imaginary mode at its own wavevectors."]}, "run_times": {"this_property": ["Drawing of randomly displaced supercells: 6 s on 4 vCPUs (Intel Xeon).", "r²SCAN+U single point, 74 runs (spin-polarised): from 37 s (132 atoms, 2 k-points) to 5.9 min (220 atoms, 6 k-points) on 16 vCPUs (AMD EPYC), summing to 2.1 h.", "PBEsol+U single point, 3 runs (44 atoms, spin-polarised): from 30 s (24 k-points) to 65 s (72 k-points) on 16 vCPUs (AMD EPYC), summing to 2.2 min.", "PBEsol+U search for the lowest filling of the orbitals (44 atoms, 6 k-points, spin-polarised, light settings): 1.9 min on 4 vCPUs (AMD EPYC).", "PBEsol+U relaxation (44 atoms, 24 k-points, spin-polarised, 6 steps): 63 s on 16 vCPUs (AMD EPYC).", "PBEsol+U single point with band energies, 2 runs (44 atoms, 72 k-points, spin-polarised): 2.0 min (bands at 39 k-points) and 2.4 min (bands at 52 k-points) on 16 vCPUs (AMD EPYC).", "PBEsol+U DFPT permittivity and Born charges with their ground state (44 atoms, 24 k-points, further k-points of its own for the field's response, spin-polarised): 6.7 min on 16 vCPUs (AMD EPYC).", "phono3py and FourPhonon, phonon Boltzmann transport with three-phonon scattering and randomly sampled four-phonon processes, after a fit of force constants to given forces (44 atoms, 105 three-phonon q-points): 19 min on 16 vCPUs (Intel Xeon).", "Together these used 43 vCPU-hours."]}}